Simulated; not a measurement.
{"series": "A film of wurtzite Al₀.₆₇Sc₀.₃₃N (0001), at the polar bulk's lattice, between W(110) electrodes", "what_changes": "the film's thickness", "about": "These values are gathered from the members' own records, and the series may have further members that aren't given here. A pair of members is compared in the methods that have both. The methods disagree on it if two put it in opposite orders, each by more than any stated margin, and it's otherwise too close to tell if one is within that margin. Signs are counted likewise. A percentage is null where the mean size is within the margin. Agreement between methods doesn't show that they're right.", "quantities": [{"quantity": "the electron barrier at the top electrode, with the polarisation pointing towards it, with HSE06's band edges, in eV", "methods_and_checks": ["Each is a shorted, periodic stack at 0 K, relaxed in r²SCAN+rVV10 in VASP from one domain, with interfaces that the learned potential PET-MAD proposed. The other methods are single points on that structure. The electrodes are strained onto the film, by amounts and in cells that can differ between members. An alloy is one ordered arrangement. A stack with an electrode of pure Fe, Co or Ni has collinear spin, and any other has no spin, even if it's magnetic. A barrier is the distance from the Fermi level to the film's band edge, extrapolated to its outermost cations along the straight line of the electrostatic potential at its middle's atoms, whose slope is the field. In a polar (001) fluorite that line is fitted with a tail from each face, which falls to 31% a plane, so its field is the one that the middle would have without the faces' distortions. The values with HSE06's edges are r²SCAN+rVV10's, moved by HSE06's shift of the edge in the film's bulk, so for one bulk their changes are r²SCAN+rVV10's own. These ideal interfaces miss our marks against measured ones, which are rough, oxidised and full of defects. Our 52 barriers with HSE06's edges are a mean of 0.6 eV (28%) off, counting three that we couldn't calculate as wholly wrong, and their changes between electrodes 0.47 eV (94%), with 71% of signs right. In GaN the Fermi level always came out too near the valence band, by up to 1.2 eV. In our own tests, HSE06 in the whole stack differed from its edges alone by a mean of 0.15 eV, and by up to 0.7 (25%). An electrode twice as thick moved two stacks' barriers by up to 0.07 eV (3%), and Quantum ESPRESSO matched VASP's PBEsol barriers to a mean of 0.01 eV (under 1%). Faces of nearly the same energy can have very different barriers, and the search can miss a lower one. Between HfO₂, Hf₀.₅Zr₀.₅O₂ and ZrO₂ on one electrode, beyond the usual shift between those films, 30% of the barriers differed by over 0.25 eV (14% of their mean), and the worst by 2.5 eV, which can reverse the change on switching. So such a difference may come from the face that was found, and not from the film or electrode."], "members": [{"member": "6 cation planes", "note": "It has doubts on its thinness.", "HSE06's edges on r²SCAN+rVV10's line-up": 1.84}, {"member": "8 cation planes", "HSE06's edges on r²SCAN+rVV10's line-up": 1.84}, {"member": "10 cation planes", "HSE06's edges on r²SCAN+rVV10's line-up": 1.83}]}, {"quantity": "the electron barrier at the top electrode, with the polarisation pointing towards it, in eV", "methods_and_checks": ["Each is a shorted, periodic stack at 0 K, relaxed in r²SCAN+rVV10 in VASP from one domain, with interfaces that the learned potential PET-MAD proposed. The other methods are single points on that structure. The electrodes are strained onto the film, by amounts and in cells that can differ between members. An alloy is one ordered arrangement. A stack with an electrode of pure Fe, Co or Ni has collinear spin, and any other has no spin, even if it's magnetic. A barrier is the distance from the Fermi level to the film's band edge, extrapolated to its outermost cations along the straight line of the electrostatic potential at its middle's atoms, whose slope is the field. In a polar (001) fluorite that line is fitted with a tail from each face, which falls to 31% a plane, so its field is the one that the middle would have without the faces' distortions. These ideal interfaces miss our marks against measured ones, which are rough, oxidised and full of defects. Our 52 barriers with HSE06's edges are a mean of 0.6 eV (28%) off, counting three that we couldn't calculate as wholly wrong, and their changes between electrodes 0.47 eV (94%), with 71% of signs right. In GaN the Fermi level always came out too near the valence band, by up to 1.2 eV. In our own tests, HSE06 in the whole stack differed from its edges alone by a mean of 0.15 eV, and by up to 0.7 (25%). An electrode twice as thick moved two stacks' barriers by up to 0.07 eV (3%), and Quantum ESPRESSO matched VASP's PBEsol barriers to a mean of 0.01 eV (under 1%). Faces of nearly the same energy can have very different barriers, and the search can miss a lower one. Between HfO₂, Hf₀.₅Zr₀.₅O₂ and ZrO₂ on one electrode, beyond the usual shift between those films, 30% of the barriers differed by over 0.25 eV (14% of their mean), and the worst by 2.5 eV, which can reverse the change on switching. So such a difference may come from the face that was found, and not from the film or electrode."], "members": [{"member": "6 cation planes", "note": "It has doubts on its thinness.", "r²SCAN+rVV10": 1.51, "PBEsol": 1.23, "LDA": 1.18, "RPBE": 1.34, "TASK": 1.88}, {"member": "8 cation planes", "r²SCAN+rVV10": 1.5, "PBEsol": 1.23, "LDA": 1.18, "RPBE": 1.34, "TASK": 1.87}, {"member": "10 cation planes", "r²SCAN+rVV10": 1.49, "PBEsol": 1.22, "LDA": 1.17, "RPBE": 1.33, "TASK": 1.86}], "agreement": {"margin": 0.05, "all methods": {"on_each_member's_sign": {"agree": 3, "disagree": 0}, "on_each_pair's_order": {"agree": 0, "disagree": 0, "too_close_to_tell": 3}}, "PBEsol against r²SCAN+rVV10": {"on_each_member's_sign": {"agree": 3, "disagree": 0}, "on_each_pair's_order": {"agree": 0, "disagree": 0, "too_close_to_tell": 3}, "mean_difference": -0.273, "mean_absolute_difference_as_percent_of_the_mean_size": 18.2, "mean_absolute_difference_in_changes_between_members_as_percent_of_their_mean_size": null}, "LDA against r²SCAN+rVV10": {"on_each_member's_sign": {"agree": 3, "disagree": 0}, "on_each_pair's_order": {"agree": 0, "disagree": 0, "too_close_to_tell": 3}, "mean_difference": -0.323, "mean_absolute_difference_as_percent_of_the_mean_size": 21.6, "mean_absolute_difference_in_changes_between_members_as_percent_of_their_mean_size": null}, "RPBE against r²SCAN+rVV10": {"on_each_member's_sign": {"agree": 3, "disagree": 0}, "on_each_pair's_order": {"agree": 0, "disagree": 0, "too_close_to_tell": 3}, "mean_difference": -0.163, "mean_absolute_difference_as_percent_of_the_mean_size": 10.9, "mean_absolute_difference_in_changes_between_members_as_percent_of_their_mean_size": null}, "TASK against r²SCAN+rVV10": {"on_each_member's_sign": {"agree": 3, "disagree": 0}, "on_each_pair's_order": {"agree": 0, "disagree": 0, "too_close_to_tell": 3}, "mean_difference": 0.37, "mean_absolute_difference_as_percent_of_the_mean_size": 24.7, "mean_absolute_difference_in_changes_between_members_as_percent_of_their_mean_size": null}}}, {"quantity": "the electron barrier at the top electrode, with the polarisation pointing away from it, with HSE06's band edges, in eV", "methods_and_checks": ["Each is a shorted, periodic stack at 0 K, relaxed in r²SCAN+rVV10 in VASP from one domain, with interfaces that the learned potential PET-MAD proposed. The other methods are single points on that structure. The electrodes are strained onto the film, by amounts and in cells that can differ between members. An alloy is one ordered arrangement. A stack with an electrode of pure Fe, Co or Ni has collinear spin, and any other has no spin, even if it's magnetic. A barrier is the distance from the Fermi level to the film's band edge, extrapolated to its outermost cations along the straight line of the electrostatic potential at its middle's atoms, whose slope is the field. In a polar (001) fluorite that line is fitted with a tail from each face, which falls to 31% a plane, so its field is the one that the middle would have without the faces' distortions. The values with HSE06's edges are r²SCAN+rVV10's, moved by HSE06's shift of the edge in the film's bulk, so for one bulk their changes are r²SCAN+rVV10's own. These ideal interfaces miss our marks against measured ones, which are rough, oxidised and full of defects. Our 52 barriers with HSE06's edges are a mean of 0.6 eV (28%) off, counting three that we couldn't calculate as wholly wrong, and their changes between electrodes 0.47 eV (94%), with 71% of signs right. In GaN the Fermi level always came out too near the valence band, by up to 1.2 eV. In our own tests, HSE06 in the whole stack differed from its edges alone by a mean of 0.15 eV, and by up to 0.7 (25%). An electrode twice as thick moved two stacks' barriers by up to 0.07 eV (3%), and Quantum ESPRESSO matched VASP's PBEsol barriers to a mean of 0.01 eV (under 1%). Faces of nearly the same energy can have very different barriers, and the search can miss a lower one. Between HfO₂, Hf₀.₅Zr₀.₅O₂ and ZrO₂ on one electrode, beyond the usual shift between those films, 30% of the barriers differed by over 0.25 eV (14% of their mean), and the worst by 2.5 eV, which can reverse the change on switching. So such a difference may come from the face that was found, and not from the film or electrode."], "members": [{"member": "6 cation planes", "note": "It has doubts on its thinness.", "HSE06's edges on r²SCAN+rVV10's line-up": 1.23}, {"member": "8 cation planes", "HSE06's edges on r²SCAN+rVV10's line-up": 1.32}, {"member": "10 cation planes", "HSE06's edges on r²SCAN+rVV10's line-up": 1.3}]}, {"quantity": "the electron barrier at the top electrode, with the polarisation pointing away from it, in eV", "methods_and_checks": ["Each is a shorted, periodic stack at 0 K, relaxed in r²SCAN+rVV10 in VASP from one domain, with interfaces that the learned potential PET-MAD proposed. The other methods are single points on that structure. The electrodes are strained onto the film, by amounts and in cells that can differ between members. An alloy is one ordered arrangement. A stack with an electrode of pure Fe, Co or Ni has collinear spin, and any other has no spin, even if it's magnetic. A barrier is the distance from the Fermi level to the film's band edge, extrapolated to its outermost cations along the straight line of the electrostatic potential at its middle's atoms, whose slope is the field. In a polar (001) fluorite that line is fitted with a tail from each face, which falls to 31% a plane, so its field is the one that the middle would have without the faces' distortions. These ideal interfaces miss our marks against measured ones, which are rough, oxidised and full of defects. Our 52 barriers with HSE06's edges are a mean of 0.6 eV (28%) off, counting three that we couldn't calculate as wholly wrong, and their changes between electrodes 0.47 eV (94%), with 71% of signs right. In GaN the Fermi level always came out too near the valence band, by up to 1.2 eV. In our own tests, HSE06 in the whole stack differed from its edges alone by a mean of 0.15 eV, and by up to 0.7 (25%). An electrode twice as thick moved two stacks' barriers by up to 0.07 eV (3%), and Quantum ESPRESSO matched VASP's PBEsol barriers to a mean of 0.01 eV (under 1%). Faces of nearly the same energy can have very different barriers, and the search can miss a lower one. Between HfO₂, Hf₀.₅Zr₀.₅O₂ and ZrO₂ on one electrode, beyond the usual shift between those films, 30% of the barriers differed by over 0.25 eV (14% of their mean), and the worst by 2.5 eV, which can reverse the change on switching. So such a difference may come from the face that was found, and not from the film or electrode."], "members": [{"member": "6 cation planes", "note": "It has doubts on its thinness.", "r²SCAN+rVV10": 0.89, "PBEsol": 0.67, "LDA": 0.63, "RPBE": 0.75, "TASK": 1.22}, {"member": "8 cation planes", "r²SCAN+rVV10": 0.98, "PBEsol": 0.76, "LDA": 0.73, "RPBE": 0.85, "TASK": 1.32}, {"member": "10 cation planes", "r²SCAN+rVV10": 0.97, "PBEsol": 0.75, "LDA": 0.71, "RPBE": 0.83, "TASK": 1.3}], "agreement": {"margin": 0.05, "all methods": {"on_each_member's_sign": {"agree": 3, "disagree": 0}, "on_each_pair's_order": {"agree": 2, "disagree": 0, "too_close_to_tell": 1}}, "PBEsol against r²SCAN+rVV10": {"on_each_member's_sign": {"agree": 3, "disagree": 0}, "on_each_pair's_order": {"agree": 2, "disagree": 0, "too_close_to_tell": 1}, "mean_difference": -0.22, "mean_absolute_difference_as_percent_of_the_mean_size": 23.2, "mean_absolute_difference_in_changes_between_members_as_percent_of_their_mean_size": 0.0}, "LDA against r²SCAN+rVV10": {"on_each_member's_sign": {"agree": 3, "disagree": 0}, "on_each_pair's_order": {"agree": 2, "disagree": 0, "too_close_to_tell": 1}, "mean_difference": -0.257, "mean_absolute_difference_as_percent_of_the_mean_size": 27.1, "mean_absolute_difference_in_changes_between_members_as_percent_of_their_mean_size": 11.1}, "RPBE against r²SCAN+rVV10": {"on_each_member's_sign": {"agree": 3, "disagree": 0}, "on_each_pair's_order": {"agree": 2, "disagree": 0, "too_close_to_tell": 1}, "mean_difference": -0.137, "mean_absolute_difference_as_percent_of_the_mean_size": 14.4, "mean_absolute_difference_in_changes_between_members_as_percent_of_their_mean_size": 11.1}, "TASK against r²SCAN+rVV10": {"on_each_member's_sign": {"agree": 3, "disagree": 0}, "on_each_pair's_order": {"agree": 2, "disagree": 0, "too_close_to_tell": 1}, "mean_difference": 0.333, "mean_absolute_difference_as_percent_of_the_mean_size": 35.2, "mean_absolute_difference_in_changes_between_members_as_percent_of_their_mean_size": 11.1}}}, {"quantity": "the upward polarisation in the film's middle, as a share of the bulk's at the same strain, after relaxing from the upward state", "methods_and_checks": ["Each is a shorted, periodic stack at 0 K, relaxed in r²SCAN+rVV10 in VASP from one domain, with interfaces that the learned potential PET-MAD proposed. The other methods are single points on that structure. The electrodes are strained onto the film, by amounts and in cells that can differ between members. An alloy is one ordered arrangement. A stack with an electrode of pure Fe, Co or Ni has collinear spin, and any other has no spin, even if it's magnetic. The barriers' changes on switching also miss our mark. Eight are a mean of 0.7 eV (130%) from measured ones, which is worse than guessing no change. SrRuO₃'s screening length on BaTiO₃ is 2.1 and 3.4 times two measured ones. An electrode twice as thick moved two stacks' changes by 0.05 eV (14 and 10%). Faces of nearly the same energy can have very different barriers, and the search can miss a lower one. Between HfO₂, Hf₀.₅Zr₀.₅O₂ and ZrO₂ on one electrode, beyond the usual shift between those films, 30% of the barriers differed by over 0.25 eV (14% of their mean), and the worst by 2.5 eV, which can reverse the change on switching. So such a difference may come from the face that was found, and not from the film or electrode."], "members": [{"member": "6 cation planes", "note": "It has doubts on its thinness.", "r²SCAN+rVV10": 1.04}, {"member": "8 cation planes", "r²SCAN+rVV10": 1.03}, {"member": "10 cation planes", "r²SCAN+rVV10": 1.02}]}, {"quantity": "the top electrode's electron barrier with the polarisation pointing away from it, less that with it pointing towards it, in eV", "methods_and_checks": ["Each is a shorted, periodic stack at 0 K, relaxed in r²SCAN+rVV10 in VASP from one domain, with interfaces that the learned potential PET-MAD proposed. The other methods are single points on that structure. The electrodes are strained onto the film, by amounts and in cells that can differ between members. An alloy is one ordered arrangement. A stack with an electrode of pure Fe, Co or Ni has collinear spin, and any other has no spin, even if it's magnetic. A barrier is the distance from the Fermi level to the film's band edge, extrapolated to its outermost cations along the straight line of the electrostatic potential at its middle's atoms, whose slope is the field. In a polar (001) fluorite that line is fitted with a tail from each face, which falls to 31% a plane, so its field is the one that the middle would have without the faces' distortions. A cubic electrode on a perovskite starts from one registry in both polarities, and otherwise each polarity has its own lowest interfaces. A change in their bonding can outweigh the imperfect screening, and reverse the sign. The barriers' changes on switching also miss our mark. Eight are a mean of 0.7 eV (130%) from measured ones, which is worse than guessing no change. SrRuO₃'s screening length on BaTiO₃ is 2.1 and 3.4 times two measured ones. An electrode twice as thick moved two stacks' changes by 0.05 eV (14 and 10%). Faces of nearly the same energy can have very different barriers, and the search can miss a lower one. Between HfO₂, Hf₀.₅Zr₀.₅O₂ and ZrO₂ on one electrode, beyond the usual shift between those films, 30% of the barriers differed by over 0.25 eV (14% of their mean), and the worst by 2.5 eV, which can reverse the change on switching. So such a difference may come from the face that was found, and not from the film or electrode."]}, {"quantity": "the top electrode's effective screening length, in Å", "methods_and_checks": ["Each is a shorted, periodic stack at 0 K, relaxed in r²SCAN+rVV10 in VASP from one domain, with interfaces that the learned potential PET-MAD proposed. The other methods are single points on that structure. The electrodes are strained onto the film, by amounts and in cells that can differ between members. An alloy is one ordered arrangement. A stack with an electrode of pure Fe, Co or Ni has collinear spin, and any other has no spin, even if it's magnetic. A barrier is the distance from the Fermi level to the film's band edge, extrapolated to its outermost cations along the straight line of the electrostatic potential at its middle's atoms, whose slope is the field. In a polar (001) fluorite that line is fitted with a tail from each face, which falls to 31% a plane, so its field is the one that the middle would have without the faces' distortions. The effective screening length is ε₀ times the barrier's change on switching, over the displacement field's. A cubic electrode on a perovskite starts from one registry in both polarities, and otherwise each polarity has its own lowest interfaces. A change in their bonding can outweigh the imperfect screening, and reverse the sign. The barriers' changes on switching also miss our mark. Eight are a mean of 0.7 eV (130%) from measured ones, which is worse than guessing no change. SrRuO₃'s screening length on BaTiO₃ is 2.1 and 3.4 times two measured ones. An electrode twice as thick moved two stacks' changes by 0.05 eV (14 and 10%). Faces of nearly the same energy can have very different barriers, and the search can miss a lower one. Between HfO₂, Hf₀.₅Zr₀.₅O₂ and ZrO₂ on one electrode, beyond the usual shift between those films, 30% of the barriers differed by over 0.25 eV (14% of their mean), and the worst by 2.5 eV, which can reverse the change on switching. So such a difference may come from the face that was found, and not from the film or electrode."]}, {"quantity": "the field along the polarisation, in MV/cm", "methods_and_checks": ["Each is a shorted, periodic stack at 0 K, relaxed in r²SCAN+rVV10 in VASP from one domain, with interfaces that the learned potential PET-MAD proposed. The other methods are single points on that structure. The electrodes are strained onto the film, by amounts and in cells that can differ between members. An alloy is one ordered arrangement. A stack with an electrode of pure Fe, Co or Ni has collinear spin, and any other has no spin, even if it's magnetic. A barrier is the distance from the Fermi level to the film's band edge, extrapolated to its outermost cations along the straight line of the electrostatic potential at its middle's atoms, whose slope is the field. In a polar (001) fluorite that line is fitted with a tail from each face, which falls to 31% a plane, so its field is the one that the middle would have without the faces' distortions. A cubic electrode on a perovskite starts from one registry in both polarities, and otherwise each polarity has its own lowest interfaces. A change in their bonding can outweigh the imperfect screening, and reverse the sign. The barriers' changes on switching also miss our mark. Eight are a mean of 0.7 eV (130%) from measured ones, which is worse than guessing no change. SrRuO₃'s screening length on BaTiO₃ is 2.1 and 3.4 times two measured ones. An electrode twice as thick moved two stacks' changes by 0.05 eV (14 and 10%). Faces of nearly the same energy can have very different barriers, and the search can miss a lower one. Between HfO₂, Hf₀.₅Zr₀.₅O₂ and ZrO₂ on one electrode, beyond the usual shift between those films, 30% of the barriers differed by over 0.25 eV (14% of their mean), and the worst by 2.5 eV, which can reverse the change on switching. So such a difference may come from the face that was found, and not from the film or electrode."]}]}